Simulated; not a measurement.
{"formula": "YAuZn", "space_group": "Pnma", "property": "Bader charges", "method": {"name": "r²SCAN, with Bader's analysis of the density", "program": "our DFT code", "known_error": "In our tests on over 100 crystals, our DFT code's and VASP's mean charges of an element differed by 0.01 e in the median, and by about 0.3 e at most, in perchlorates, where our DFT code's match a calculation with all the electrons."}, "notes": ["A Bader charge is not an oxidation state: in a salt it's usually smaller, and in an alloy it also counts how the atoms share the space.", "Our own script averages the atoms' charges, and gives any maximum of the density on a bond between two like atoms of a non-metal or metalloid to those atoms.", "Electrons between the atoms, as in an electride, count as an atom's unless the density has a maximum there.", "The values leave out spin–orbit coupling."], "values": {"mean_charges_e": {"Y": 1.75, "Au": -1.63, "Zn": -0.11}, "mean_basin_volumes_Å3": {"Y": 15.7, "Au": 28.4, "Zn": 16.8}}, "structure": {"cell": {"a": 6.954, "b": 4.52, "c": 7.747}, "sites": [["Y", "4c", 0.0052, 0.25, 0.2112], ["Au", "4c", 0.279, 0.25, 0.9105], ["Zn", "4c", 0.192, 0.25, 0.5797]], "relaxed_in": "r²SCAN", "starting_structure": "a calculated one from the Alexandria database"}, "ground_state": {"method": "r²SCAN", "program": "our DFT code", "energy_above_hull_meV_per_atom": 0, "magnetic_order": "none"}, "run_times": {"this_property": ["Our DFT code, r²SCAN single point with Bader charges (12 atoms, 400 k-points): 21 s on 16 vCPUs (Intel Xeon)."]}}